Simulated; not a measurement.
{"formula": "CaCu2Ga", "space_group": "P6_3/mmc", "property": "electric field gradients and quadrupole couplings", "method": {"name": "r²SCAN", "program": "dft", "known_error": "In our tests on 74 crystals, 83 quadrupole couplings of various elements lay typically 10% from the measured ones, and within 25% four times in five, though small ones can be far off."}, "notes": ["The gradients are for atoms at rest. Vzz is the tensor's principal value of largest size. A coupling is the size of eQVzz/h, for the isotope's tabulated quadrupole moment Q (Stone, IAEA, INDC(NDS)-0833, 2021)."], "caution": "Some of these results are doubtful; see the notes after them.", "structure": {"cell": {"a": 4.187, "c": 9.918}, "sites": [["Ca", "2c", "1/3", "2/3", 0.25], ["Cu", "4f", "1/3", "2/3", 0.5398], ["Ga", "2a", 0, 0, 0]], "relaxed_in": "r²SCAN", "starting_structure": "a calculated one from the Alexandria database"}, "values": {"sites": {"Ca": {"Vzz_1e21_V_per_m2": -2.82, "asymmetry": 0.0, "isotope": "43Ca", "quadrupole_coupling_size_MHz": 2.78, "highest_NQR_line_MHz": 0.596}, "Cu": {"Vzz_1e21_V_per_m2": 5.73, "asymmetry": 0.0, "Vzz_axis": "along c", "isotope": "63Cu", "quadrupole_coupling_size_MHz": 30.5, "highest_NQR_line_MHz": 15.2}, "Ga": {"Vzz_1e21_V_per_m2": 10.3, "asymmetry": 0.0, "isotope": "69Ga", "quadrupole_coupling_size_MHz": 42.7, "highest_NQR_line_MHz": 21.4}}}, "ground_state": {"method": "r²SCAN", "program": "dft", "energy_above_hull_meV_per_atom": 8, "magnetic_order": "none"}, "notes_on_the_results": {"notes": ["By Löwdin's projections, Cu's d orbitals hold 9.74 electrons, and dxy + dx²−y² − (dxz + dyz)/2 − dz² is −0.05, with z along the axis of Vzz. These counts move charge from anions to cations, so they compare only between sites with like neighbours, and to about 0.03 electron. A positive imbalance makes Vzz more positive, but uneven p orbitals, which aren't counted, often outweigh it.", "At Ca and Ga, a coarser mesh of k-points may change the gradient by up to a quarter, or by 0.04 × 10²¹ V/m² where it is small."]}, "run_times": {"this_property": ["r²SCAN single point with electric field gradients (8 atoms, 3,600 k-points): 12 s on 16 vCPUs (AMD EPYC).", "r²SCAN single point with electric field gradients (8 atoms, 1,575 k-points): 26 s on 4 vCPUs (AMD EPYC).", "r²SCAN single point (8 atoms, 720 k-points): 20 s on 4 vCPUs (AMD EPYC).", "Together these used 6.3 vCPU-minutes."]}}